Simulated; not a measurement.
{"formula": "TaI2Cl2", "space_group": "Immm", "property": "point defect", "of": {"defect": "F on Cl's site"}, "method": {"name": "DD-RSH-CAM supercell at one k-point, with the atoms held where r²SCAN+rVV10 left them after a search in PBEsol, and corrected for its size", "program": "VASP 6.6.1, with our DFT code for the band gap and the permittivities, and pydefect 0.10.1 for the correction"}, "notes": ["Charges from +2 to −2 were calculated, in a supercell of 50 atoms whose images lie 11.1 Å apart. There, at one mean-value k-point, away from Γ, VASP relaxed 14 defect structures with PBEsol, and then, with r²SCAN+rVV10, the best at each charge that the defect held. A relaxation stops, often at its first step in the second functional, once it is predicted to gain under 4 meV more in the first or 8 meV in the second, and that gain is counted. One that runs out of steps may have up to 50 meV left. The size correction (after Kumagai and Oba) uses a static permittivity of 5.5 to 11.0 by axis.", "An electron that might trap itself beside it wasn't sought. Only the nearest neighbours are listed, so longer bonds may be left out.", "The remaining notes are on the crystal's structure and ground state.", "The gap of a halide in r²SCAN+rVV10 is typically 25 to 35% too narrow, by our tests."], "caution": "Some of these results are doubtful; see the notes after them.", "structure": {"cell": {"a": 7.503, "b": 8.182, "c": 9.816}, "sites": [["Ta", "4e", 0.208, 0, 0], ["I", "4i", 0, 0, 0.231], ["I", "4j", 0.5, 0, 0.1936], ["Cl", "8n", 0.23, 0.2826, 0]], "relaxed_in": "r²SCAN+rVV10", "starting_structure": "a calculated one from the Materials Project"}, "values": {"host_band_gap_eV": 2.63, "stable_charges": [0], "transition_levels": []}, "ground_state": {"method": "r²SCAN+rVV10", "program": "our DFT code", "energy_above_hull_meV_per_atom": 0, "magnetic_order": "none"}, "notes_on_the_results": {"notes": ["VASP then ran DD-RSH-CAM on one of the defect's structures and on the perfect cell, with the atoms held. Those are the states that were stable in r²SCAN or might become so, and the hybrid hasn't tested any other charge. The valence-band top is the perfect cell's highest level, moved by r²SCAN's step from its k-point to the true top, and the gap of 2.6 eV is DD-RSH-CAM's by our DFT code. These values leave out spin–orbit coupling, which narrows the ground state's gap by 0.06 eV. DD-RSH-CAM's share of exact exchange falls from 100% at short range to 19% at long range, which is the inverse of the crystal's electronic permittivity, and is half way between at 0.4 Å. Where a band edge is made of d levels whose shell isn't full, DD-RSH-CAM's gap can be far too wide: by 1 to 3 eV in the monoxides from MnO to NiO (Liu et al., 2020, J. Phys.: Condens. Matter 32, 015502). In our tests it is 0.7 eV too wide in TiO₂, whose shell is empty, and in LiCoO₂, whose cobalt has no moment, it is 6.5 eV where HSE06 gives 4.2.", "The defect is neutral at every Fermi level, with no level found in the gap. No positive state was found to be stable in the gap. No negative state was found to be stable in the gap.", "Counting from the valence-band top, the study from r²SCAN+rVV10's energies, in HSE06's gap of 2.0 eV, has no level in the gap.", "At a charge of 0, it has 1 Ta at 1.89 Å, where Cl had 1 Ta at 2.32 Å, and lies 0.4 Å off the site.", "At a charge of 0, DD-RSH-CAM leaves a force of 1.0 eV/Å, net of any in the perfect cell, on an atom, so that state might gain up to some tenths of an eV by relaxing."], "on_the_method": {"known_error": "This sort of defect wasn't checked systematically, but donors' levels deeper than 0.1 eV were 0.4 eV from measured ones on average, and anion vacancies' 0.2 eV."}}, "run_times": {"this_property": ["Our DFT code, r²SCAN DFPT permittivity and Born charges with their ground state (10 atoms, 96 k-points, further k-points of its own for the field's response): 16 s on 16 vCPUs (Intel Xeon).", "Our DFT code, RPA@r²SCAN dielectric matrix at one q-point with its ground state (10 atoms, 2 k-points, 1,257 empty bands, 150 eV screening cutoff): 25 s on 16 vCPUs (Intel Xeon).", "Our DFT code, DD-RSH-CAM single point (10 atoms, 4×4×4 k-mesh): 71 s on 16 vCPUs (Intel Xeon).", "Our DFT code, DD-RSH-CAM's screened stand-in single point with band energies (10 atoms, 4×4×4 k-mesh, bands at 2 k-points): 3.2 min on 16 vCPUs (Intel Xeon).", "Our DFT code, r²SCAN single point, 2 runs (10 atoms): 8 s (3×3×3 k-mesh) and 13 s (5×5×5 k-mesh) on 4 vCPUs (AMD EPYC).", "Our DFT code, r²SCAN single point with band energies, 2 runs (10 atoms, 3×3×3 k-mesh): 11 s (bands at 24 k-points) and 18 s (bands at 55 k-points) on 4 vCPUs (AMD EPYC).", "Our DFT code, HSE06 single point with band energies (10 atoms, 4×4×4 k-mesh, bands at 2 k-points): 2.2 min on 16 vCPUs (Intel Xeon).", "Our DFT code, r²SCAN single point with band energies (10 atoms, 4×4×4 k-mesh, bands at 4 k-points): 17 s on 4 vCPUs (Intel Xeon).", "Our DFT code, r²SCAN DFPT Γ-point phonons, permittivity and Born charges with their ground state (10 atoms, 96 k-points, further k-points of its own for the field's response): 70 s on 16 vCPUs (Intel Xeon).", "pydefect, finite-size charge corrections, 11 runs: 2 to 3 s each on 4 vCPUs (AMD EPYC), summing to 29 s.", "Its runs, timed or not, include those on the perfect crystal, and the semilocal search for the defect's structures."]}}